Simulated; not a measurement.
{"formula": "NaTlIn2Br4", "space_group": "P2/m", "property": "electric field gradients and quadrupole couplings", "method": {"name": "r²SCAN+rVV10", "program": "dft", "known_error": "In our tests on 74 crystals, 83 quadrupole couplings of various elements lay typically 10% from the measured ones, and within 25% four times in five, though small ones can be far off."}, "notes": ["The gradients are for atoms at rest. Vzz is the tensor's principal value of largest size. A coupling is the size of eQVzz/h, for the isotope's tabulated quadrupole moment Q (Stone, IAEA, INDC(NDS)-0833, 2021). A site's number counts its element's sites in the structure's order.", "Spin–orbit coupling is left out, which can move the gradients at and beside Tl and In. In our tests it moved some heavy elements' by next to nothing, and Bi's in Bi₂Se₃ by over half.", "We haven't compared a gradient at Tl with measurement, so the known error doesn't cover it.", "The remaining notes are on the crystal's structure and ground state.", "Without spin–orbit coupling, the gap in r²SCAN+rVV10 of a halide of Tl or Pb is typically about 10% too narrow.", "With spin–orbit coupling a gap in r²SCAN+rVV10 is usually too narrow, so it needn't be nearer the real one than the gap without."], "caution": "Some of these results are doubtful; see the notes after them.", "values": {"sites": {"Na": {"Vzz_1e21_V_per_m2": 0.101, "asymmetry": 0.19, "isotope": "23Na", "quadrupole_coupling_size_MHz": 0.253, "highest_NQR_line_MHz": 0.127}, "Tl": {"Vzz_1e21_V_per_m2": -3.32, "asymmetry": 0.41}, "In1": {"Vzz_1e21_V_per_m2": -1.22, "asymmetry": 0.58, "isotope": "115In", "quadrupole_coupling_size_MHz": 22.8, "highest_NQR_line_MHz": 3.69}, "In2": {"Vzz_1e21_V_per_m2": -0.96, "asymmetry": 0.2, "isotope": "115In", "quadrupole_coupling_size_MHz": 17.9, "highest_NQR_line_MHz": 2.98}, "Br1": {"Vzz_1e21_V_per_m2": -0.63, "asymmetry": 0.93, "Vzz_axis": "along b", "isotope": "79Br", "quadrupole_coupling_size_MHz": 4.67, "highest_NQR_line_MHz": 2.65}, "Br2": {"Vzz_1e21_V_per_m2": 0.74, "asymmetry": 0.88, "Vzz_axis": "at 47° to its shortest bond (to Na)", "isotope": "79Br", "quadrupole_coupling_size_MHz": 5.56, "highest_NQR_line_MHz": 3.12}}}, "structure": {"cell": {"a": 7.903, "b": 4.468, "c": 7.944, "beta": 108.52}, "sites": [["Na", "1a", 0, 0, 0], ["Tl", "1e", 0.5, 0.5, 0], ["In", "1f", 0, 0.5, 0.5], ["In", "1g", 0.5, 0, 0.5], ["Br", "2m", 0.2347, 0, 0.7614], ["Br", "2n", 0.2268, 0.5, 0.2287]], "relaxed_in": "r²SCAN+rVV10", "starting_structure": "a calculated one from the Alexandria database"}, "ground_state": {"method": "r²SCAN+rVV10", "program": "dft", "energy_above_hull_meV_per_atom": 67, "magnetic_order": "none"}, "notes_on_the_results": {"notes": ["By Löwdin's projections, Br1's p orbital along the axis of Vzz holds 1.78 electrons, and the two across it 1.81 each on average; Br2's p orbital along the axis of Vzz holds 1.83 electrons, and the two across it 1.82 each on average. These counts move charge from anions to cations, so they compare only between sites with like neighbours, and to about 0.03 electron. In our tests an imbalance of under 0.2 electron followed the gradient poorly.", "Where the asymmetry is near 1, Vzz's sign and axis say little."]}, "run_times": {"this_property": ["r²SCAN+rVV10 single point with electric field gradients (8 atoms, 144 k-points): 31 s on 4 vCPUs (Intel Xeon).", "r²SCAN+rVV10 single point (8 atoms, 144 k-points): 28 s on 4 vCPUs (Intel Xeon).", "Together these used 3.9 vCPU-minutes."]}}